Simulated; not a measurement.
{"formula": "Li4FeGeO6", "space_group": "C2", "property": "relaxed structure and formation energy", "method": {"name": "r²SCAN+U (U = 2.5 eV on Fe)", "program": "dft", "known_error": "On oxides and halides with a U in our tests, it missed measured formation enthalpies by 0.03 eV per atom and volumes by 1% on average. Its competing phases and elements may have used any of our builds. Put on one zero, their energies agreed within 0.13 meV per atom in nine of ten, but about one magnetic run in fifty ended in another state."}, "notes": ["A learned potential took the relaxation's first steps, and DFT finished it. No distortion of lower symmetry was looked for, except any that an order of spins or orbitals brings, so the crystal may be unstable against one.", "The hull is built from a list of measured and predicted phases of these elements, in the same method. Most of those were relaxed by a learned potential and then loosely by DFT, which in a few left the potential's cell as it was.", "The energies of the metals with a U, and of O₂, F₂ and Cl₂, each have a shift that is fitted to measured formation enthalpies.", "A label such as Li1 counts that element's sites, in the structure's order.", "The formation energy is relative to bcc Li, Fe's fitted energy, diamond Ge and O₂'s fitted energy.", "Our list of phases has no other structure of this formula, so none was compared.", "Its gap is called direct or indirect in the zone of the magnetic cell, which is twice as large as the crystal's primitive cell and folds its bands.", "In our tests on oxides, the gap in r²SCAN with a U missed measured ones by 0.5 eV on average, and was about as often too wide as too narrow.", "r²SCAN+U can choose the wrong magnetic order, or give one to a crystal that really has none."], "caution": "Some of these results are doubtful; see the notes after them.", "values": {"formation_energy_eV_per_atom": -2.021, "energy_above_hull_meV_per_atom": 12, "band_gap_eV": 0.51, "gap_is_direct": false, "least_direct_gap_eV": 0.7, "density_g_per_cm3": 4.11, "volume_Å3_per_atom": 8.49, "magnetic_order": "antiferromagnetic", "kind_of_order_is_decided_in_this_method": false, "net_moment_μB_per_formula_unit": 0.0, "dimensions_of_bonding": 3, "is_polar": true, "nearest_neighbours_Å": {"Fe–O": 1.86, "Ge–O": 1.87, "Li–O": 1.99}, "neighbours": {"Li1, Li2 and Li3": "6 O at 1.99 to 2.24 Å [LiO₆ octahedron, uneven bonds, angles 80 to 100°]", "Li4": "6 O (2 at 2.04, 2 at 2.10 and 2 at 2.12 Å) [LiO₆ octahedron, angles 82 to 97°]", "Fe": "6 O (2 at 1.86, 2 at 1.97 and 2 at 2.01 Å) [FeO₆ octahedron, angles 82 to 95°]", "Ge": "6 O (2 at 1.87, 2 at 1.89 and 2 at 1.95 Å) [GeO₆ octahedron, angles 83 to 95°]", "O1, O2 and O3": "1 Ge at 1.87 to 1.95 Å, 4 Li at 1.99 to 2.24 Å and 1 Fe at 1.86 to 2.01 Å"}, "shortest_distances_of_other_pairs_Å": {"Li–Li": 2.76, "Li–Ge": 2.83, "Li–Fe": 2.87, "Fe–Ge": 2.87}, "lowest_mixture_of_other_formulas": [{"formula": "Li2FeO3", "space_group": "P-1", "share_of_atoms": 0.5, "formation_energy_eV_per_atom": -1.86, "structure_is_from": "the Materials Project"}, {"formula": "Li2GeO3", "space_group": "C2/c", "share_of_atoms": 0.5, "formation_energy_eV_per_atom": -2.207, "structure_is_by_analogy": true}], "energy_above_that_mixture_meV_per_atom": 12}, "structure": {"cell": {"a": 4.916, "b": 8.719, "c": 5.003, "beta": 108.19}, "sites": [["Li", "2a", 0, 0, 0], ["Li", "2a", 0, 0.3161, 0], ["Li", "2a", 0, 0.6528, 0], ["Li", "2b", 0, 0.1578, 0.5], ["Fe", "2b", 0, 0.8272, 0.5], ["Ge", "2b", 0, 0.4972, 0.5], ["O", "4c", 0.2221, 0.6523, 0.7295], ["O", "4c", 0.2341, 0.4804, 0.2698], ["O", "4c", 0.2435, 0.8391, 0.2824]], "relaxed_in": "r²SCAN+U (U = 2.5 eV on Fe)", "before_relaxation": {"source": "a calculated one from the Open Quantum Materials Database", "space_group": "C2", "cell": {"a": 4.926, "b": 8.704, "c": 5.005, "beta": 108.54}, "sites": [["Li", "2a", 0, 0, 0], ["Li", "2a", 0, 0.3157, 0], ["Li", "2a", 0, 0.6581, 0], ["Li", "2b", 0, 0.1578, 0.5], ["Fe", "2b", 0, 0.8271, 0.5], ["Ge", "2b", 0, 0.4973, 0.5], ["O", "4c", 0.2252, 0.6539, 0.7327], ["O", "4c", 0.2351, 0.4811, 0.268], ["O", "4c", 0.2418, 0.8378, 0.279]]}}, "notes_on_the_results": {"notes": ["Through their 6 O, Li1 to Li3 each share edges with 8 Li, 2 Fe and 2 Ge, and corners with 2 Li (Li–O–Li 169 to 172°), 2 Fe and 2 Ge. Through its 6 O, Li4 shares edges with 6 Li, 3 Fe and 3 Ge, and corners with 6 Li (Li–O–Li 169 to 172°). Through its 6 O, Fe shares edges with 9 Li and 3 Ge, and corners with 6 Li. Through its 6 O, Ge shares edges with 9 Li and 3 Fe, and corners with 6 Li.", "The Li₂GeO₃ in the mixture lies 5 meV per atom below a measured form, which is in space group Cmc2_1 (COD 8103600).", "The magnetic order is undecided, since the lowest states are too close to rank with confidence.", "The gap depends on the order: in r²SCAN+U and on the same k-points, another state, with a net moment of 4.0 μB per formula unit, has a gap that is 0.17 eV narrower.", "Occupations of the d shells' natural orbitals, out of 1 for each spin, with U = 2.5 eV on Fe: Fe, majority 1.00 × 3, 0.99, 0.72 and minority 0.38, 0.33, 0.14 × 2, 0.11.", "The electrons with a U may settle in several states, and this is the lowest that a search found in this cell."]}, "run_times": {"relaxation_and_ground_state": ["The learned potential PET-OMat, first guess at the structure, which DFT may not use (12 atoms): 8 s on 4 vCPUs (Intel Xeon).", "r²SCAN+U single point, 12 runs: from 15 s to 29 s (both of those: 12 atoms, 100 k-points, spin-polarised) on 4 vCPUs (Intel Xeon), summing to 4.3 min.", "r²SCAN+U single point, 8 runs (spin-polarised): from 9 s (24 atoms, 96 k-points, light settings) to 34 s (12 atoms, 8×8×8 k-mesh) on 16 vCPUs, summing to 2.4 min.", "r²SCAN+U search for the lowest filling of the orbitals, 3 runs (spin-polarised, light settings): from 12 s to 44 s (both of those: 12 atoms, 3×3×3 k-mesh) on 4 vCPUs (Intel Xeon), summing to 74 s.", "r²SCAN+U relaxation, 2 runs (12 atoms, spin-polarised, 8 steps): 23 s (96 k-points) and 27 s (192 k-points) on 16 vCPUs (Intel Xeon).", "r²SCAN+U single point with band energies, 2 runs (24 atoms, 256 k-points, spin-polarised): 39 s (bands at 46 k-points) and 75 s (bands at 186 k-points) on 16 vCPUs (Intel Xeon).", "Together these used 1.7 vCPU-hours."]}}